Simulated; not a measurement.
{"formula": "La6BiAs2Se3", "space_group": "C2/m", "property": "electric field gradients and quadrupole couplings", "method": {"name": "r²SCAN+rVV10", "program": "dft", "known_error": "In our tests on 74 crystals, 83 quadrupole couplings of various elements lay typically 10% from the measured ones, and within 25% four times in five, though small ones can be far off."}, "notes": ["The gradients are for atoms at rest. Vzz is the tensor's principal value of largest size. A coupling is the size of eQVzz/h, for the isotope's tabulated quadrupole moment Q (Stone, IAEA, INDC(NDS)-0833, 2021, and for Bi arXiv:2503.19488). A site's number counts its element's sites in the structure's order. The gradients are calculated with harder PAW data than usual, which can change the gradients at elements other than Bi by about a tenth.", "Spin–orbit coupling is left out, which can move the gradients at and beside Bi. In our tests it moved some heavy elements' by next to nothing, and Bi's in Bi₂Se₃ by over half."], "caution": "Some of these results are doubtful; see the notes after them.", "values": {"sites": {"La1": {"Vzz_1e21_V_per_m2": 0.73, "asymmetry": 0.21, "isotope": "139La", "quadrupole_coupling_size_MHz": 3.64, "highest_NQR_line_MHz": 0.777}, "La2": {"Vzz_1e21_V_per_m2": -1.43, "asymmetry": 0.31, "isotope": "139La", "quadrupole_coupling_size_MHz": 7.15, "highest_NQR_line_MHz": 1.52}, "La3": {"Vzz_1e21_V_per_m2": 1.28, "asymmetry": 0.69, "isotope": "139La", "quadrupole_coupling_size_MHz": 6.37, "highest_NQR_line_MHz": 1.3}, "Bi": {"Vzz_1e21_V_per_m2": 3.31, "asymmetry": 0.85, "Vzz_axis": "at 57° to its shortest bond (to La)", "isotope": "209Bi", "quadrupole_coupling_size_MHz": 33.7, "highest_NQR_line_MHz": 5.28}, "As": {"Vzz_1e21_V_per_m2": 1.16, "asymmetry": 0.15, "isotope": "75As", "quadrupole_coupling_size_MHz": 8.72, "highest_NQR_line_MHz": 4.38}, "Se1": {"Vzz_1e21_V_per_m2": 2.6, "asymmetry": 0.76}, "Se2": {"Vzz_1e21_V_per_m2": -2.27, "asymmetry": 0.1}}}, "structure": {"cell": {"a": 19.096, "b": 4.39, "c": 8.788, "beta": 102.9}, "sites": [["La", "4i", 0.169, 0, 0.5784], ["La", "4i", 0.1717, 0, 0.095], ["La", "4i", 0.4964, 0, 0.7357], ["Bi", "2a", 0, 0, 0], ["As", "4i", 0.3322, 0, 0.6653], ["Se", "2c", 0, 0, 0.5], ["Se", "4i", 0.3356, 0, 0.1668]], "relaxed_in": "r²SCAN+rVV10", "starting_structure": "a calculated one from the Alexandria database"}, "ground_state": {"method": "r²SCAN+rVV10", "program": "dft", "energy_above_hull_meV_per_atom": 26, "magnetic_order": "none"}, "notes_on_the_results": {"notes": ["At Bi, a coarser mesh of k-points changes the gradient by 14%.", "By Löwdin's projections, Bi's p orbital along the axis of Vzz holds 1.28 electrons, and the two across it 1.27 each on average. These counts move charge from anions to cations, so they compare only between sites with like neighbours, and to about 0.03 electron. In our tests an imbalance of under 0.2 electron followed the gradient poorly.", "At La1, La2, La3, As, Se1 and Se2, a coarser mesh of k-points may change the gradient by up to a quarter, or by 0.04 × 10²¹ V/m² where it is small.", "Where the asymmetry is near 1, Vzz's sign and axis say little."]}, "run_times": {"this_property": ["r²SCAN+rVV10 single point with electric field gradients, 2 runs (12 atoms, 800 eV cutoff): 64 s (288 k-points) and 1.8 min (600 k-points) on 16 vCPUs (AMD EPYC).", "r²SCAN+rVV10 single point (12 atoms, 288 k-points): 31 s on 16 vCPUs (AMD EPYC).", "Together these used 53 vCPU-minutes."]}}